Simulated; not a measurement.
{"formula": "Cs5CdNi4F15", "space_group": "P6_3/mmc", "property": "orbital make-up of the electronic states", "method": {"name": "r²SCAN+U (U = 2.4 eV on Ni), with Löwdin's projections of the states", "program": "our DFT code", "known_error": "In our tests on eleven compounds of Cr to Ni, VASP's U, which acts on other orbitals than our DFT code's, gave the d states 1 to 9 points more of the valence edge, in one made the lowest empty state another band's, and moved the d states' centre up by up to 0.4 eV and the anion's p down by up to 0.6 in the five where those were compared, while another choice of orbitals often changes a share by 10 to 60% of itself."}, "notes": ["Our DFT code projects the states on free atoms' orbitals, made orthogonal by Löwdin's method, and our own script averages over energy, so counts and shares are approximate.", "A shell's centre is the mean energy of the middle 80% of its filled states, over all its element's atoms, and its marks are the means around their 10% and 90% points. Its count includes its share of the bonds, so a formally empty shell has one too.", "What a shell has below the lowest energy that is counted, as in the 2s bands of N, O and F, is left out, so its count can be short.", "In our tests against measurement (in arXiv:1505.05245 and arXiv:2007.11150), r²SCAN put the d states of Zn and Cd 1.6 to 3.2 eV too high.", "Energies are from the valence-band top, and states are counted down to −12 eV, or −17 for Cs 5p and Cd 4d. A shell may have gaps between its marks, so its centre is a mean and needn't be a level. Weight in a distant band can pull a mark far out, and the centre too.", "The U lowers the filled states of the shell that it acts on and raises the empty ones, so these figures depend on its size.", "The shares of the highest filled and the lowest empty state are means over any states that are degenerate with them. Those within 0.3 eV can differ, since a flatter band nearby can outweigh that state.", "The rest of the states lies in shells that aren't named, such as most elements' outer s, or in no orbital, as between the atoms. Most metals' empty p shells aren't projected on, so their neighbours' counts and shares take in part of that weight.", "The empty d shell of Cs isn't projected on, so the other atoms' shares take in part of that weight.", "These states are calculated without spin–orbit coupling, which would split Cs 5p.", "The remaining notes are on the crystal's structure and ground state.", "In our tests on five chlorides and bromides, the gap in r²SCAN with a U was up to 1.5 eV too narrow. We have tested no fluoride, whose gap may be several eV too narrow.", "r²SCAN+U can choose the wrong magnetic order, or give one to a crystal that really has none."], "values": {"filled_shells": {"Cs 5p": {"electrons_per_atom": 6.0, "centre_eV": -5.34, "lower_mark_eV": -5.9, "upper_mark_eV": -3.6}, "Cd 4d": {"electrons_per_atom": 10.0, "centre_eV": -5.74, "lower_mark_eV": -6.2, "upper_mark_eV": -3.4}, "Ni 3d": {"electrons_per_atom": 8.2, "centre_eV": -1.64, "lower_mark_eV": -4.5, "upper_mark_eV": -0.2}, "F 2p": {"electrons_per_atom": 5.8, "centre_eV": -2.39, "lower_mark_eV": -4.5, "upper_mark_eV": -0.8}}, "shares_within_0.3_eV_of_the_valence_band_top_percent": {"Ni 3d": 58, "F 2p": 40, "Cd 4d": 1, "the rest": 1}, "shares_within_0.3_eV_of_the_conduction_band_bottom_percent": {"Ni 3d": 74, "F 2p": 7, "the rest": 18}, "shares_of_the_highest_filled_state_percent": {"Ni 3d": 67, "F 2p": 31, "the rest": 1}, "shares_of_the_lowest_empty_state_percent": {"Ni 3d": 76, "F 2p": 6, "the rest": 18}}, "structure": {"cell": {"a": 6.214, "c": 25.199}, "sites": [["Cs", "2c", "1/3", "2/3", 0.25], ["Cs", "4e", 0, 0, 0.1543], ["Cs", "4f", "1/3", "2/3", 0.0569], ["Cd", "2a", 0, 0, 0], ["Ni", "4f", "1/3", "2/3", 0.5912], ["Ni", "4f", "1/3", "2/3", 0.6974], ["F", "6h", 0.809, 0.618, 0.25], ["F", "12k", 0.1743, 0.3486, 0.5494], ["F", "12k", 0.4749, 0.9498, 0.6461]], "relaxed_in": "r²SCAN+U (U = 2.4 eV on Ni)", "starting_structure": "a calculated one from the Materials Cloud three-dimensional crystals database, as copied in the data set Massive Atomic Diversity"}, "ground_state": {"method": "r²SCAN+U", "program": "our DFT code", "energy_above_hull_meV_per_atom": 1, "magnetic_order": "antiferromagnetic"}, "notes_on_the_results": {"notes": ["The highest energy at which Cs 5p holds most of the states is −5.00 eV, and the next band begins 0.05 eV above that."]}, "run_times": {"this_property": ["Our DFT code, r²SCAN+U single point with density of states (50 atoms, 75 k-points, 363-point k-mesh for the density of states, spin-polarised): 13 min on 16 vCPUs (Intel Xeon)."]}}